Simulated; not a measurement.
{"formula": "KHF2", "space_group": "I4/mcm", "property": "point defect", "of": {"defect": "F vacancy"}, "method": {"name": "HSE06 supercell at one k-point, with the atoms held where r²SCAN left them after a search in PBEsol, and corrected for its size", "program": "VASP 6.6.1, with our DFT code for the band gap and the permittivities, and pydefect 0.10.1 for the correction", "known_error": "Seven anion vacancies' levels were 0.5 eV from measured ones on average."}, "notes": ["Charges from +1 to −1 were calculated, in a supercell of 64 atoms whose images lie 10.4 Å apart. There, at one mean-value k-point, away from Γ, VASP relaxed five defect structures with PBEsol, and then, with r²SCAN, the best at each charge that the defect held. A relaxation stops, often at its first step in the second functional, once it is predicted to gain under 4 meV more in the first or 8 meV in the second, and that gain is counted. One that runs out of steps may have up to 50 meV left. The size correction (after Kumagai and Oba) uses a static permittivity of 4.5 to 6.9 by axis.", "The remaining notes are on the crystal's structure and ground state.", "The gap of a halide in r²SCAN is typically 25 to 35% too narrow, by our tests."], "caution": "Some of these results are doubtful; see the notes after them.", "structure": {"cell": {"a": 5.615, "c": 6.731}, "sites": [["K", "4a", 0, 0, 0.25], ["H", "4d", 0, 0.5, 0], ["F", "8h", 0.1434, 0.6434, 0]], "relaxed_in": "r²SCAN", "starting_structure": "a measured one from the Crystallography Open Database"}, "values": {"host_band_gap_eV": 9.4, "stable_charges": [1, -1], "transition_levels": [{"charges": "+1/-1", "above_valence_band_eV": 6.92, "below_conduction_band_eV": 2.48}]}, "ground_state": {"method": "r²SCAN", "program": "our DFT code", "energy_above_hull_meV_per_atom": 0, "magnetic_order": "none"}, "notes_on_the_results": {"notes": ["VASP then ran HSE06 on three of the defect's structures and on the perfect cell, with the atoms held. Those are the states that were stable in r²SCAN or might become so, and the hybrid hasn't tested any other charge. The valence-band top is the perfect cell's highest level, moved by r²SCAN's step from its k-point to the true top, and the gap of 9.4 eV is HSE06's by our DFT code.", "As the Fermi level rises through the gap, the defect's charge goes from +1 to −1. (+1/−1) lies 6.92 eV above the valence-band top and 2.48 eV below the conduction-band bottom. It takes more than one electron at once (negative U), and there the charge 0 lies 0.74 eV higher.", "Counting from the valence-band top, the study from r²SCAN's energies, in the same gap, has (+1/−1) at 6.77 eV.", "At a charge of +1, one H atom nearby moves 1.2 Å away from the site, and then has 1 F at 1.00 Å. At a charge of −1, one H atom nearby moves 1.5 Å, into the empty site, and then has 1 H at 2.56 Å, 4 K at 2.59 Å and 3 F at 2.85 to 3.02 Å.", "At a charge of −1 it has in effect become H on F's site beside a vacancy of H. No barrier to that change was calculated, so a plain vacancy may persist, with other levels. Only the nearest neighbours are listed, so longer bonds may be left out.", "HSE06 often makes so wide a gap too narrow, by a few tenths of an eV or, in the widest, by over 2 eV, so levels may lie further from one edge or both than is given, and one just inside the true gap may be missed."]}, "run_times": {"this_property": ["Our DFT code, r²SCAN single point (8 atoms, 5×5×5 k-mesh): 5 s on 4 vCPUs (AMD EPYC).", "Our DFT code, HSE06 single point with band energies, 2 runs (8 atoms, 75 k-points): 11 s (bands at 1 k-point) and 13 s (bands at 2 k-points) on 16 vCPUs (AMD EPYC).", "Our DFT code, r²SCAN single point with band energies (8 atoms, 6×6×6 k-mesh, bands at 4 k-points): 6 s on 4 vCPUs (AMD EPYC).", "Our DFT code, r²SCAN DFPT Γ-point phonons, permittivity and Born charges with their ground state (8 atoms, 5×5×5 k-mesh, further k-points of its own for the field's response): 14 s on 16 vCPUs (AMD EPYC).", "pydefect, finite-size charge corrections, 6 runs: 2 to 3 s each on 4 vCPUs (AMD EPYC), summing to 13 s.", "Its runs, timed or not, include those on the perfect crystal, and the semilocal search for the defect's structures."]}}